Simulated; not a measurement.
{"formula": "Rb2VF6", "space_group": "Immm", "property": "refractive index and optical absorption", "method": {"name": "r²SCAN+U by independent particles, moved to HSE06's gap, without excitons, local fields, phonons or spin–orbit coupling", "program": "dft", "known_error": "We have no test on magnets, and in our tests on 54 other crystals with direct gaps over 1.2 eV, it missed the refractive index measured below the gap by 3% on average."}, "notes": ["The onsets share the error of HSE06's gap. In our tests on 44 magnetic insulators of 3d metals, HSE06 missed the measured gap, mostly an edge of absorption, by 0.7 eV on average, and was usually too wide.", "Coordinates of k are in the reciprocal axes of the conventional cell.", "The remaining notes are on the crystal's structure and ground state.", "In our tests on five chlorides and bromides, the gap in r²SCAN with a U was up to 1.5 eV too narrow. We have tested no fluoride, whose gap may be several eV too narrow.", "r²SCAN+U can choose the wrong magnetic order, or give one to a crystal that really has none.", "A U can give moments to a compound with one d electron that really has none, as it does the metal SrVO₃, and VO₂, whose ions really pair.", "With a U, an order of the d orbitals can distort a crystal far more than it really does."], "caution": "Some of these results are doubtful; see the notes after them.", "structure": {"cell": {"a": 5.942, "b": 6.001, "c": 8.694}, "sites": [["Rb", "4i", 0, 0, 0.2503], ["V", "2b", 0, 0.5, 0.5], ["F", "4j", 0.5, 0, 0.2148], ["F", "8n", 0.2845, 0.2196, 0]], "relaxed_in": "r²SCAN+U (U = 1 eV on V)", "starting_structure": "a calculated one from the Materials Project"}, "values": {"refractive_index_at_long_wavelengths": 1.5, "electronic_permittivity": 2.24, "refractive_index_at_589_nm": 1.51, "refractive_index_at_589_nm_by_polarisation": {"along a": 1.51, "along b": 1.52, "along c": 1.5}, "birefringence_at_long_wavelengths": 0.016, "birefringence_at_589_nm": 0.017, "abbe_number": 52, "onset_of_direct_absorption_at_1_per_μm_eV": 3.42, "onset_above_band_gap_eV": 0.1, "onset_of_direct_absorption_at_10_per_μm_eV": 6.57, "direct_absorption_at_589_nm_per_μm": 0, "efficiency_of_an_ideal_solar_cell_0.5_μm_thick_by_direct_absorption_percent": 0.3}, "ground_state": {"method": "r²SCAN+U", "program": "dft", "energy_above_hull_meV_per_atom": 12, "magnetic_order": "ferromagnetic", "kind_of_order_is_decided_in_this_method": false}, "notes_on_the_results": {"notes": ["Every transition is moved up by 1.90 eV, which makes the least direct gap 3.32 eV, as in HSE06. That is also its band gap.", "The transition across r²SCAN+U's least direct gap, at the zone-boundary point k = (0, 0, 1), is forbidden or nearly so: its Kane energy 2|p|²/m is under 0.01 eV. No transition at that point up to 3.0 eV higher has a mean Kane energy of 1 eV.", "The polarisations' onsets lie close together: their spread, from where one reaches 1 per μm to where all do, is 0.03 eV.", "Up to 10 eV, the mean ε₂, smoothed by 0.1 eV, has peaks of 2.0 at 7.0 eV, 2.0 at 7.7 eV, 0.85 at 8.7 eV and 1.3 at 9.2 eV.", "The shift exceeds the gap that it corrects, so the strength of the absorption near the edge is uncertain. Where that absorption is strong, the index is uncertain too, even at long wavelengths. In a magnet one shift for all transitions is crude, and those within an ion's own shell, which colour many such crystals, are missing.", "The remaining notes are on the crystal's structure and ground state.", "The crystal's structure is within 0.1 Å of space group I4/mmm.", "The crystal's relaxation began in space group Fm-3m with 9 atoms in the primitive cell, and didn't keep that symmetry.", "The crystal lies 12 meV per atom above another structure of this formula, one built by analogy with a form of Rb₂NbF₆, in space group C2/m.", "The magnetic order is undecided, since the lowest states are too close to rank with confidence.", "The gap depends on the order: in r²SCAN+U and on the same k-points, another state, with opposed spins and no net moment, has a gap that is 0.09 eV wider."]}, "run_times": {"this_property": ["HSE06 single point with band energies (9 atoms, 48 k-points, bands at 4 k-points, spin-polarised): 13 s on 16 vCPUs (AMD EPYC).", "r²SCAN+U single point with independent-particle optics (9 atoms, 360 k-points, 74 bands, k·p interpolation between the k-points, spin-polarised): 49 s on 4 vCPUs (AMD EPYC).", "r²SCAN+U single point with independent-particle optics (9 atoms, 360 k-points, 1 k-point for the optics, 18 empty bands, spin-polarised): 39 s on 4 vCPUs (AMD EPYC).", "Together these used 9.3 vCPU-minutes."]}}